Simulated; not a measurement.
{"formula": "MgRuSbO6", "space_group": "P4_2nm", "property": "Mössbauer parameters", "of": {"nucleus": "121Sb"}, "method": {"name": "r²SCAN", "program": "dft", "known_error": "In our tests its isomer shifts missed 16 measured ones by 0.5 mm/s on average, and its quadrupole couplings missed 83 measured ones of various elements, three of them Sb's, by 10% in the median."}, "notes": ["The parameters are for atoms at rest. Velocities are for the γ ray of 37.13 keV. The coupling is eQVzz, for the ground level's tabulated quadrupole moment Q of −543 mb (Stone, IAEA, INDC(NDS)-0833, 2021).", "The hyperfine field rests on the calculated magnetic order, leaves out its orbital and dipolar parts, and isn't given as a value. At Sb in Pd₂MnSb it was 15% too large (Phys. Rev. C 13, OSTI 7362589).", "The isomer shift is against InSb, from the density at the nucleus by a straight line that is fitted to the measured shifts of 16 sites. In our tests that line put InSb itself at +0.47 mm/s, and not at zero. How well it ranks similar crystals hasn't been tested.", "Spin–orbit coupling is left out, which can move the gradients at and beside Sb. In our tests it moved some heavy elements' by next to nothing, and Bi's in Bi₂Se₃ by over half.", "The gradients are those of the magnetic state, whose order, uneven filling of the orbitals or slight distortion can give a site a gradient or an asymmetry that the structure's symmetry forbids.", "The remaining notes are on the crystal's structure and ground state.", "The magnetic orders were compared without spin–orbit coupling, which is strong on Ru, and can change which is lowest.", "r²SCAN can choose the wrong magnetic order, or give one to a crystal that really has none."], "caution": "The crystal's structure or ground state is in some doubt; see the notes after the results.", "values": {"sites": {"Sb": {"isomer_shift_mm_per_s": 7.9, "quadrupole_coupling_mm_per_s": 1.87, "Vzz_1e21_V_per_m2": -4.27, "asymmetry": 0.49, "Vzz_axis": "along c", "contact_hyperfine_field_T": null}}}, "structure": {"cell": {"a": 4.647, "c": 9.152}, "sites": [["Mg", "2a", 0, 0, 0], ["Ru", "2a", 0, 0, 0.3308], ["Sb", "2a", 0, 0, 0.6684], ["O", "4c", 0.1878, 0.1878, 0.4971], ["O", "4c", 0.1969, 0.1969, 0.1738], ["O", "4c", 0.2012, 0.2012, 0.8288]], "relaxed_in": "r²SCAN", "starting_structure": "a calculated one from the Alexandria database"}, "ground_state": {"method": "r²SCAN", "program": "dft", "energy_above_hull_meV_per_atom": 40, "magnetic_order": "antiferromagnetic"}, "notes_on_the_results": {"notes": ["At Sb the calculation gives a contact hyperfine field of size 20.2 T.", "By Löwdin's projections, Sb's valence shell holds 1.00 s and 1.75 p electrons, of which the p orbital along the axis of Vzz holds 0.59 electrons, and the two across it 0.58 each on average. These counts move charge from anions to cations, so they compare only between sites with like neighbours, and to about 0.03 electron. In our tests an imbalance of under 0.2 electron followed the gradient poorly. In a few test crystals an s electron was worth about −19 mm/s of shift, and a p electron +1.", "The remaining notes are on the crystal's structure and ground state.", "Without a U, the gap in r²SCAN of a compound with moments on an open d shell can be several times too narrow."]}, "run_times": {"this_property": ["r²SCAN single point with electric field gradients (36 atoms, 100 k-points, spin-polarised): 24 s on 16 vCPUs (AMD EPYC).", "r²SCAN single point (36 atoms, 100 k-points, spin-polarised): 33 s on 16 vCPUs (AMD EPYC).", "Together these used 15 vCPU-minutes."]}}